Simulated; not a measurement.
{"formula": "ErCr4Al8", "space_group": "I4/mmm", "property": "magnetic moments under pressure", "method": {"name": "r²SCAN, from cells of slightly less and more volume with the shape and atoms relaxed, at 0 K", "program": "our DFT code", "known_error": "In our tests of r²SCAN on three strongly magnetic metals, the net moment's fall with pressure was within 12% of the measured one in two of them, but three times too small in YFe₂, and in 29 crystals whose d ln m/d ln V was 1 or more, another meta-GGA found no magnetic order in half, and typically differed by a factor of two in the rest; none of those tests used our PAW files with 4f in the core."}, "notes": ["The remaining notes are on the crystal's structure and ground state.", "Er is calculated as trivalent, with its 4f electrons held in the core, so their moment and levels are left out. Its PAW file is pslibrary's, regenerated with an added f projector that was set by agreement with VASP.", "r²SCAN can give a metal moments that are too large, or that the real one lacks, and can choose the wrong order."], "structure": {"cell": {"a": 8.986, "c": 5.182}, "sites": [["Er", "2a", 0, 0, 0], ["Cr", "8f", 0.25, 0.25, 0.25], ["Al", "8i", 0.3481, 0, 0], ["Al", "8j", 0.2752, 0.5, 0]], "relaxed_in": "r²SCAN", "starting_structure": "a calculated one from the Materials Project"}, "values": {"log_moment_slope_with_log_volume": 1.02, "hydrostatic_bulk_modulus_GPa": 97.8}, "ground_state": {"method": "r²SCAN", "program": "our DFT code", "energy_above_hull_meV_per_atom": 0, "magnetic_order_without_4f_moments": "antiferromagnetic"}, "notes_on_the_results": {"notes": ["With 2% less and more volume (steps of 0.02 in ln V), and the shape and atoms relaxed, in the same magnetic order, the pressure changes by +2.03 and −1.88 GPa, which is a bulk modulus of 97.8 GPa. Each 1% of volume changes a by 0.31% and c by 0.38%.", "The integral of the spin density's size, which is 1.14 μB per atom, changes by −2.10% when squeezed and by +1.99% when stretched, so d ln m/d ln V is 1.02."]}, "run_times": {"this_property": ["Our DFT code, r²SCAN relaxation in a fixed cell, 5 runs (26 atoms, 250 k-points, spin-polarised): from 35 s (1 step) to 62 s (3 steps) on 16 vCPUs (AMD EPYC), summing to 4.2 min."]}}